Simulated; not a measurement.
{"material": "amorphous Ge₀.₉Ca₀.₁O₁.₉ on Si₃Ge", "family": "amorphous insulators on silicon, germanium and other cubic channels", "design": {"channel": "Si3Ge", "host": "Ge", "guest": "Ca", "share": 0.1, "nitrogen": 0}, "what": "one periodic stack of amorphous Ge₀.₉Ca₀.₁O₁.₉ and Si₃Ge(001), with two interfaces", "formula": "Ca4Ge64O100Si64", "method": "A stack is periodic, with two abrupt interfaces on Si₃Ge(001), and has no native oxide, interlayer, hydrogen or fixed charge. The insulator has just enough extra anions to take the electrons of the faces' cut bonds. The channel is an unstrained, ordered cell of eight atoms, and not a random alloy. The insulator was melted and quenched between the faces by the learned potential PET-MAD, with every mass set to 25 u, under restraints that keep the channel whole, its back bonds free of anions, the anions apart and the film unpolarised. Then r²SCAN relaxed it for up to about eight steps at one k-point, with the channel's inner planes held, and lined up the two sides by the potentials at their atoms. The insulator's edges are medians over 6 cells of the glass alone, which PET-MAD quenched and r²SCAN relaxed. They are from PBE0 with 1/ε∞ of exact exchange, in one snapshot of PET-MAD's zero-point and 300 K vibrations. The channel's edges are HSE06's at r²SCAN's lattice, with the valence edge raised as spin–orbit coupling raises r²SCAN's. The code is our DFT code, but for the channel's lattice and spin–orbit shift and the glass's ε∞, which are VASP's.", "check_against_measurements": {"summary": "This method failed its check, against internal photoemission from one group on 12 channels and photoemission from seven groups on silicon. Between channels, a change in the insulator's conduction edge over the channel's valence edge was 0.68 eV off (root mean square), where 0.5 was allowed and predicting no change gives 0.70. A change of insulator was 0.69 eV off for electrons, against 0.64, and 0.87 for holes, against 0.92. Without silica, both were about twice as far off as predicting no change. Against internal photoemission, the conduction edges of insulators other than silica lay 0.5 eV too low on silicon, on average, and 0.5 eV too high on germanium. Barriers for holes were 0.7 eV too high on average, and Al₂O₃'s and HfO₂'s on silicon 0.9 to 2.3 eV too high. Nine of the alloy channels weren't compared, SiGe among them. The channel's gap, which the barrier for electrons subtracts, is unchecked, as are the density, the permittivity and the bonds.", "properties": {}}, "caveats": ["The potential feels no long-range field, and it sets where the ions near the interface end up, and so the interface's dipole. Melting eight pairs again in r²SCAN moved their mean barriers by up to 0.7 eV, and the standard errors leave that out.", "A stack has a gap if r²SCAN gives it over 0.3 eV at its one k-point. The others are averaged in, and the mean is unsound if they are the majority.", "By our own rule, a cell is partly crystallised if its cations' strongest Bragg peak is over half a perfect crystal's. Glassy ones have 0.15 to 0.4 of it, and some lie between.", "The hybrid's gaps of these glasses can miss those of real films by about 2 eV either way. Silica's is 9.9 eV against a measured 8.9 (Afanas'ev and Stesmans, 2000)."], "this_stack": {"electron_barrier_ev": null, "hole_barrier_ev": null, "r2scan_gap_at_one_k_point_ev": 0.028}, "mean_of_all_stacks": {"electron_barrier_ev": null, "hole_barrier_ev": null, "percent_with_a_gap": 30.0}, "partly_crystallised": false, "strongest_bragg_peak_of_the_cations": 0.159, "mean_atom_of_the_channel_faces": {"bonds_to_insulator_anions": 2.25, "bonds_to_insulator_cations": 0.0, "bonds_along_the_face": 0.0, "share_with_under_four_bonds": 0.062}, "largest_force_left_ev_angstrom": 0.159, "quench_ps": 14.7, "structure_from_learned_potential": {"lattice_angstrom": [[10.99, 0.0, 0.0], [0.0, 10.99, 0.0], [0.0, 0.0, 33.679]], "sites_fractional": [["Si", 0.9635, 0.9694, 0.4069], ["Si", 0.2787, 0.2616, 0.404], ["Si", 0.9318, 0.5139, 0.4257], ["Si", 0.2764, 0.7731, 0.412], ["Si", 0.4802, 0.9771, 0.4203], ["Si", 0.7729, 0.2758, 0.4084], ["Si", 0.4755, 0.4763, 0.4151], ["Si", 0.7543, 0.7725, 0.4024], ["Ge", 0.1337, 0.3646, 0.3647], ["Si", 0.3806, 0.1185, 0.3652], ["Ge", 0.121, 0.8662, 0.3709], ["Si", 0.3845, 0.6299, 0.3723], ["Ge", 0.6208, 0.3769, 0.3709], ["Si", 0.8738, 0.1268, 0.3688], ["Ge", 0.6116, 0.8887, 0.3665], ["Si", 0.8749, 0.6287, 0.3683], ["Si", 0.9978, 0.2463, 0.3262], ["Ge", 0.2455, 0.9974, 0.327], ["Si", 0.0019, 0.7454, 0.3269], ["Ge", 0.2553, 0.5082, 0.3277], ["Si", 0.5013, 0.2491, 0.3268], ["Ge", 0.7485, 0.0057, 0.3261], ["Si", 0.5, 0.7494, 0.3271], ["Ge", 0.7489, 0.5014, 0.3276], ["Si", 0.1236, 0.1264, 0.2855], ["Si", 0.3764, 0.3736, 0.2855], ["Si", 0.1236, 0.6264, 0.2855], ["Si", 0.3764, 0.8736, 0.2855], ["Si", 0.6236, 0.1264, 0.2855], ["Si", 0.8764, 0.3736, 0.2855], ["Si", 0.6236, 0.6264, 0.2855], ["Si", 0.8764, 0.8736, 0.2855], ["Si", 0.9986, 0.0014, 0.2456], ["Si", 0.2514, 0.2486, 0.2456], ["Si", 0.9986, 0.5014, 0.2456], ["Si", 0.2514, 0.7486, 0.2456], ["Si", 0.4986, 0.0014, 0.2456], ["Si", 0.7514, 0.2486, 0.2456], ["Si", 0.4986, 0.5014, 0.2456], ["Si", 0.7514, 0.7486, 0.2456], ["Ge", 0.1236, 0.3736, 0.2049], ["Si", 0.3764, 0.1264, 0.2049], ["Ge", 0.1236, 0.8736, 0.2049], ["Si", 0.3764, 0.6264, 0.2049], ["Ge", 0.6236, 0.3736, 0.2049], ["Si", 0.8764, 0.1264, 0.2049], ["Ge", 0.6236, 0.8736, 0.2049], ["Si", 0.8764, 0.6264, 0.2049], ["Si", 0.9986, 0.2486, 0.1632], ["Ge", 0.2514, 0.0014, 0.1632], ["Si", 0.9986, 0.7486, 0.1632], ["Ge", 0.2514, 0.5014, 0.1632], ["Si", 0.4986, 0.2486, 0.1632], ["Ge", 0.7514, 0.0014, 0.1632], ["Si", 0.4986, 0.7486, 0.1632], ["Ge", 0.7514, 0.5014, 0.1632], ["Si", 0.1236, 0.1264, 0.1224], ["Si", 0.3764, 0.3736, 0.1224], ["Si", 0.1236, 0.6264, 0.1224], ["Si", 0.3764, 0.8736, 0.1224], ["Si", 0.6236, 0.1264, 0.1224], ["Si", 0.8764, 0.3736, 0.1224], ["Si", 0.6236, 0.6264, 0.1224], ["Si", 0.8764, 0.8736, 0.1224], ["Si", 0.004, 0.9944, 0.0832], ["Si", 0.2528, 0.25, 0.0822], ["Si", 0.996, 0.503, 0.0824], ["Si", 0.2529, 0.7518, 0.0794], ["Si", 0.4964, 0.0024, 0.0835], ["Si", 0.7523, 0.252, 0.0831], ["Si", 0.5025, 0.5015, 0.0798], ["Si", 0.7479, 0.7527, 0.0833], ["Ge", 0.1108, 0.3614, 0.042], ["Si", 0.3838, 0.1336, 0.0413], ["Ge", 0.1079, 0.8579, 0.0383], ["Si", 0.4, 0.6457, 0.0363], ["Ge", 0.641, 0.3841, 0.04], ["Si", 0.875, 0.1182, 0.046], ["Ge", 0.5949, 0.851, 0.0448], ["Si", 0.8897, 0.6471, 0.0439], ["Si", 0.0085, 0.2101, 0.0], ["Ge", 0.2331, 0.0153, 0.0045], ["Si", 0.0027, 0.7048, 0.9814], ["Ge", 0.227, 0.5233, 0.0118], ["Si", 0.5479, 0.2235, 0.0016], ["Ge", 0.734, 0.9875, 0.0104], ["Si", 0.4971, 0.6847, 0.9716], ["Ge", 0.7637, 0.5555, 0.9904], ["Ca", 0.7506, 0.7971, 0.9257], ["O", 0.3962, 0.1589, 0.6602], ["O", 0.5251, 0.5271, 0.5411], ["O", 0.3753, 0.9687, 0.8176], ["O", 0.1775, 0.0726, 0.5114], ["O", 0.1794, 0.0939, 0.8064], ["O", 0.8068, 0.9171, 0.8792], ["O", 0.8568, 0.6705, 0.5438], ["Ge", 0.5748, 0.1414, 0.7714], ["O", 0.5287, 0.2882, 0.9581], ["O", 0.2492, 0.9382, 0.6664], ["Ge", 0.0301, 0.1354, 0.7952], ["O", 0.0196, 0.0256, 0.4481], ["Ge", 0.2341, 0.9454, 0.7922], ["O", 0.1156, 0.6075, 0.9859], ["O", 0.8827, 0.6459, 0.9594], ["O", 0.0516, 0.8109, 0.9508], ["Ca", 0.4841, 0.5997, 0.6989], ["Ge", 0.0861, 0.2886, 0.7211], ["Ge", 0.9321, 0.0536, 0.5894], ["Ge", 0.6137, 0.9329, 0.503], ["O", 0.4582, 0.0064, 0.8932], ["O", 0.8961, 0.1058, 0.636], ["O", 0.8443, 0.9215, 0.5789], ["Ge", 0.483, 0.5377, 0.8931], ["Ge", 0.9749, 0.2903, 0.5336], ["O", 0.6639, 0.2747, 0.7634], ["O", 0.6944, 0.4884, 0.6712], ["O", 0.3713, 0.3688, 0.4195], ["O", 0.4892, 0.8175, 0.9492], ["O", 0.3575, 0.8916, 0.4263], ["Ge", 0.1044, 0.1381, 0.4704], ["Ge", 0.3108, 0.6448, 0.6095], ["Ge", 0.621, 0.3466, 0.6636], ["O", 0.99, 0.2741, 0.8175], ["Ge", 0.7232, 0.6705, 0.7539], ["O", 0.9465, 0.2677, 0.9615], ["O", 0.8821, 0.4204, 0.534], ["O", 0.1882, 0.7082, 0.6336], ["O", 0.6192, 0.0878, 0.5153], ["O", 0.5636, 0.1331, 0.8228], ["O", 0.9107, 0.4664, 0.6187], ["O", 0.398, 0.0099, 0.5984], ["Ge", 0.871, 0.8303, 0.5379], ["Ge", 0.5819, 0.1866, 0.4744], ["O", 0.4999, 0.9231, 0.6784], ["Ca", 0.5138, 0.1854, 0.5745], ["Ge", 0.9581, 0.6817, 0.6943], ["Ge", 0.5461, 0.5058, 0.593], ["O", 0.8734, 0.6621, 0.7383], ["O", 0.3239, 0.7066, 0.7039], ["O", 0.1102, 0.3252, 0.5575], ["O", 0.4792, 0.117, 0.4425], ["Ca", 0.6582, 0.6328, 0.4905], ["O", 0.362, 0.2265, 0.8585], ["Ge", 0.6268, 0.9205, 0.7098], ["Ge", 0.7411, 0.092, 0.6492], ["O", 0.8755, 0.3782, 0.4204], ["Ge", 0.9117, 0.2574, 0.9105], ["O", 0.6799, 0.5929, 0.5983], ["O", 0.0675, 0.8981, 0.8693], ["O", 0.2225, 0.3869, 0.8078], ["O", 0.5843, 0.3565, 0.6112], ["O", 0.635, 0.1095, 0.9923], ["O", 0.6429, 0.0898, 0.6106], ["O", 0.2782, 0.4577, 0.493], ["Ge", 0.2125, 0.7853, 0.6802], ["Ge", 0.9691, 0.5444, 0.8742], ["O", 0.2448, 0.3037, 0.7132], ["O", 0.123, 0.1263, 0.9891], ["O", 0.6779, 0.6904, 0.432], ["O", 0.5714, 0.9131, 0.4546], ["O", 0.7036, 0.2225, 0.679], ["Ge", 0.6188, 0.4124, 0.7849], ["O", 0.7527, 0.2382, 0.9078], ["Ge", 0.3864, 0.2438, 0.7047], ["O", 0.3535, 0.493, 0.8674], ["O", 0.4883, 0.3676, 0.6934], ["O", 0.8987, 0.1665, 0.5538], ["Ge", 0.3769, 0.9056, 0.9237], ["O", 0.0129, 0.8649, 0.5175], ["Ge", 0.4297, 0.4315, 0.509], ["O", 0.0072, 0.2566, 0.4843], ["O", 0.6432, 0.6628, 0.976], ["O", 0.0854, 0.5931, 0.5141], ["Ge", 0.2266, 0.4176, 0.5746], ["Ge", 0.1313, 0.9486, 0.5397], ["Ge", 0.0664, 0.4048, 0.8018], ["O", 0.435, 0.1601, 0.7456], ["O", 0.5751, 0.4092, 0.8902], ["O", 0.4664, 0.3991, 0.798], ["O", 0.749, 0.4468, 0.9518], ["O", 0.0843, 0.0067, 0.5857], ["O", 0.0014, 0.5328, 0.8232], ["O", 0.0318, 0.1546, 0.7426], ["Ge", 0.3876, 0.0007, 0.6524], ["Ge", 0.0414, 0.4399, 0.6489], ["O", 0.8275, 0.6234, 0.8769], ["Ge", 0.1783, 0.5657, 0.4723], ["O", 0.4195, 0.7595, 0.6014], ["O", 0.9692, 0.3983, 0.8939], ["O", 0.0454, 0.4136, 0.7505], ["O", 0.7187, 0.7148, 0.8034], ["Ge", 0.7898, 0.56, 0.6347], ["O", 0.2771, 0.798, 0.9028], ["O", 0.9293, 0.0278, 0.8134], ["O", 0.5784, 0.6507, 0.8711], ["O", 0.0789, 0.5038, 0.4365], ["O", 0.7151, 0.4627, 0.8226], ["O", 0.63, 0.0019, 0.7541], ["O", 0.0493, 0.5552, 0.6841], ["O", 0.5052, 0.5036, 0.4636], ["O", 0.8096, 0.9159, 0.9732], ["O", 0.8582, 0.8708, 0.4204], ["O", 0.367, 0.3555, 0.5596], ["Ge", 0.6524, 0.3411, 0.9294], ["O", 0.185, 0.4309, 0.6254], ["O", 0.7513, 0.9672, 0.682], ["O", 0.6324, 0.7621, 0.7219], ["O", 0.2989, 0.9938, 0.9571], ["O", 0.6282, 0.5369, 0.7501], ["O", 0.7169, 0.2278, 0.4517], ["O", 0.2397, 0.6998, 0.4539], ["O", 0.868, 0.5695, 0.4676], ["Ge", 0.9326, 0.56, 0.5155], ["O", 0.5145, 0.8589, 0.5352], ["Ge", 0.9323, 0.9916, 0.8652], ["O", 0.978, 0.1288, 0.8902], ["O", 0.2218, 0.1975, 0.4433], ["Ge", 0.7084, 0.6105, 0.8427], ["Ge", 0.3547, 0.3675, 0.8345], ["Ge", 0.4312, 0.0838, 0.8481], ["O", 0.7456, 0.8445, 0.5056], ["O", 0.0616, 0.8011, 0.6987], ["O", 0.4412, 0.5816, 0.9412], ["O", 0.5129, 0.292, 0.5062], ["O", 0.2563, 0.8535, 0.5451], ["O", 0.8472, 0.6929, 0.6557], ["Ge", 0.3952, 0.8775, 0.5686], ["O", 0.0181, 0.3041, 0.6744], ["Ge", 0.1163, 0.7897, 0.9032], ["O", 0.4303, 0.5449, 0.6282], ["O", 0.259, 0.5743, 0.5663], ["O", 0.0839, 0.6354, 0.8936]]}, "structure_after_r2scan": {"lattice_angstrom": [[10.99, 0.0, 0.0], [0.0, 10.99, 0.0], [0.0, 0.0, 33.679]], "sites_fractional": [["Si", 0.9606, 0.968, 0.4071], ["Si", 0.2762, 0.2567, 0.4034], ["Si", 0.9352, 0.5132, 0.4237], ["Si", 0.2786, 0.7734, 0.4113], ["Si", 0.4818, 0.9803, 0.4165], ["Si", 0.7746, 0.2758, 0.4081], ["Si", 0.4712, 0.4717, 0.4138], ["Si", 0.7541, 0.7692, 0.4032], ["Ge", 0.1323, 0.3605, 0.3642], ["Si", 0.3794, 0.1159, 0.3641], ["Ge", 0.1201, 0.8666, 0.3717], ["Si", 0.3828, 0.6282, 0.3721], ["Ge", 0.6198, 0.3746, 0.371], ["Si", 0.8717, 0.1242, 0.3689], ["Ge", 0.6138, 0.8849, 0.366], ["Si", 0.8745, 0.6281, 0.3671], ["Si", 0.9954, 0.2444, 0.3263], ["Ge", 0.2438, 0.9959, 0.3265], ["Si", 0.0022, 0.7464, 0.3268], ["Ge", 0.2532, 0.506, 0.3279], ["Si", 0.5002, 0.2482, 0.3265], ["Ge", 0.7479, 0.0043, 0.3255], ["Si", 0.4991, 0.748, 0.3266], ["Ge", 0.7478, 0.5002, 0.3273], ["Si", 0.1236, 0.1264, 0.2855], ["Si", 0.3764, 0.3736, 0.2855], ["Si", 0.1236, 0.6264, 0.2855], ["Si", 0.3764, 0.8736, 0.2855], ["Si", 0.6236, 0.1264, 0.2855], ["Si", 0.8764, 0.3736, 0.2855], ["Si", 0.6236, 0.6264, 0.2855], ["Si", 0.8764, 0.8736, 0.2855], ["Si", 0.9986, 0.0014, 0.2456], ["Si", 0.2514, 0.2486, 0.2456], ["Si", 0.9986, 0.5014, 0.2456], ["Si", 0.2514, 0.7486, 0.2456], ["Si", 0.4986, 0.0014, 0.2456], ["Si", 0.7514, 0.2486, 0.2456], ["Si", 0.4986, 0.5014, 0.2456], ["Si", 0.7514, 0.7486, 0.2456], ["Ge", 0.1236, 0.3736, 0.2049], ["Si", 0.3764, 0.1264, 0.2049], ["Ge", 0.1236, 0.8736, 0.2049], ["Si", 0.3764, 0.6264, 0.2049], ["Ge", 0.6236, 0.3736, 0.2049], ["Si", 0.8764, 0.1264, 0.2049], ["Ge", 0.6236, 0.8736, 0.2049], ["Si", 0.8764, 0.6264, 0.2049], ["Si", 0.9986, 0.2486, 0.1632], ["Ge", 0.2514, 0.0014, 0.1632], ["Si", 0.9986, 0.7486, 0.1632], ["Ge", 0.2514, 0.5014, 0.1632], ["Si", 0.4986, 0.2486, 0.1632], ["Ge", 0.7514, 0.0014, 0.1632], ["Si", 0.4986, 0.7486, 0.1632], ["Ge", 0.7514, 0.5014, 0.1632], ["Si", 0.1236, 0.1264, 0.1224], ["Si", 0.3764, 0.3736, 0.1224], ["Si", 0.1236, 0.6264, 0.1224], ["Si", 0.3764, 0.8736, 0.1224], ["Si", 0.6236, 0.1264, 0.1224], ["Si", 0.8764, 0.3736, 0.1224], ["Si", 0.6236, 0.6264, 0.1224], ["Si", 0.8764, 0.8736, 0.1224], ["Si", 0.0026, 0.9946, 0.0836], ["Si", 0.2499, 0.2511, 0.0821], ["Si", 0.9965, 0.5022, 0.0822], ["Si", 0.2517, 0.7535, 0.0797], ["Si", 0.4948, 0.0026, 0.0837], ["Si", 0.7517, 0.2525, 0.0829], ["Si", 0.5033, 0.5027, 0.0797], ["Si", 0.7468, 0.753, 0.0835], ["Ge", 0.1075, 0.3599, 0.0411], ["Si", 0.379, 0.1315, 0.0414], ["Ge", 0.1058, 0.8579, 0.0388], ["Si", 0.4097, 0.6583, 0.0378], ["Ge", 0.6361, 0.3804, 0.0391], ["Si", 0.8693, 0.1132, 0.0463], ["Ge", 0.5884, 0.8465, 0.0453], ["Si", 0.8827, 0.6409, 0.0432], ["Si", 0.0042, 0.2066, 0.0018], ["Ge", 0.2273, 0.0147, 0.006], ["Si", 0.993, 0.6938, 0.9828], ["Ge", 0.228, 0.524, 0.0117], ["Si", 0.5404, 0.2181, 0.0029], ["Ge", 0.7282, 0.9843, 0.0104], ["Si", 0.4907, 0.6729, 0.9721], ["Ge", 0.7558, 0.5404, 0.9915], ["Ca", 0.7472, 0.7833, 0.9295], ["O", 0.3742, 0.1468, 0.6623], ["O", 0.5158, 0.5172, 0.5403], ["O", 0.3518, 0.9477, 0.8227], ["O", 0.1707, 0.0619, 0.5111], ["O", 0.1615, 0.0749, 0.8097], ["O", 0.8052, 0.8957, 0.8808], ["O", 0.8505, 0.6635, 0.5422], ["Ge", 0.5607, 0.1231, 0.7715], ["O", 0.5178, 0.281, 0.9587], ["O", 0.2311, 0.926, 0.6696], ["Ge", 0.0156, 0.1228, 0.798], ["O", 0.0124, 0.0268, 0.4485], ["Ge", 0.1976, 0.9135, 0.8084], ["O", 0.1141, 0.6057, 0.9857], ["O", 0.8782, 0.6307, 0.9581], ["O", 0.0367, 0.8044, 0.9517], ["Ca", 0.4657, 0.5786, 0.7011], ["Ge", 0.0734, 0.276, 0.7244], ["Ge", 0.9109, 0.0521, 0.5875], ["Ge", 0.5955, 0.9308, 0.5011], ["O", 0.4481, 0.9971, 0.8953], ["O", 0.8683, 0.1045, 0.6334], ["O", 0.8252, 0.9175, 0.5786], ["Ge", 0.4705, 0.5224, 0.8939], ["Ge", 0.9699, 0.2853, 0.5329], ["O", 0.6492, 0.2569, 0.7642], ["O", 0.6867, 0.4633, 0.6706], ["O", 0.368, 0.3641, 0.4188], ["O", 0.4836, 0.8047, 0.9485], ["O", 0.36, 0.8926, 0.4242], ["Ge", 0.1052, 0.1344, 0.4699], ["Ge", 0.3059, 0.6345, 0.6081], ["Ge", 0.6029, 0.3276, 0.6631], ["O", 0.9766, 0.2631, 0.8191], ["Ge", 0.7085, 0.6521, 0.7538], ["O", 0.9364, 0.2634, 0.9634], ["O", 0.8836, 0.4193, 0.5324], ["O", 0.1857, 0.7007, 0.6328], ["O", 0.6246, 0.0838, 0.5134], ["O", 0.5476, 0.1083, 0.8224], ["O", 0.9071, 0.4418, 0.6193], ["O", 0.3709, 0.999, 0.6002], ["Ge", 0.8496, 0.8239, 0.5379], ["Ge", 0.587, 0.1847, 0.4732], ["O", 0.4811, 0.9071, 0.678], ["Ca", 0.4961, 0.1708, 0.5709], ["Ge", 0.9467, 0.6595, 0.6946], ["Ge", 0.5384, 0.4908, 0.5921], ["O", 0.8584, 0.6414, 0.7377], ["O", 0.3103, 0.6925, 0.7047], ["O", 0.0984, 0.3101, 0.5617], ["O", 0.4877, 0.1198, 0.4394], ["Ca", 0.66, 0.6153, 0.4896], ["O", 0.3482, 0.2111, 0.8578], ["Ge", 0.6105, 0.9021, 0.7085], ["Ge", 0.7162, 0.0725, 0.647], ["O", 0.8807, 0.3766, 0.4183], ["Ge", 0.9019, 0.2509, 0.913], ["O", 0.6787, 0.5679, 0.5966], ["O", 0.0657, 0.8971, 0.8712], ["O", 0.2091, 0.3737, 0.8076], ["O", 0.566, 0.3384, 0.6106], ["O", 0.6314, 0.1075, 0.9921], ["O", 0.6175, 0.07, 0.6085], ["O", 0.2735, 0.4554, 0.4918], ["Ge", 0.1993, 0.7704, 0.6808], ["Ge", 0.9566, 0.5366, 0.8764], ["O", 0.2322, 0.2962, 0.7169], ["O", 0.1166, 0.1226, 0.9882], ["O", 0.6782, 0.6878, 0.4331], ["O", 0.5745, 0.9147, 0.4513], ["O", 0.6717, 0.1955, 0.6789], ["Ge", 0.6051, 0.3951, 0.7858], ["O", 0.7442, 0.2297, 0.9076], ["Ge", 0.3706, 0.2318, 0.7067], ["O", 0.3404, 0.4772, 0.8681], ["O", 0.472, 0.3544, 0.6936], ["O", 0.8843, 0.1628, 0.5503], ["Ge", 0.3686, 0.8939, 0.9257], ["O", 0.9863, 0.869, 0.5156], ["Ge", 0.4241, 0.4229, 0.5072], ["O", 0.0157, 0.2584, 0.4842], ["O", 0.637, 0.6507, 0.9753], ["O", 0.0847, 0.6017, 0.5123], ["Ge", 0.2206, 0.3994, 0.5765], ["Ge", 0.109, 0.9436, 0.5391], ["Ge", 0.0521, 0.3945, 0.8041], ["O", 0.4211, 0.1437, 0.7461], ["O", 0.5636, 0.3948, 0.8897], ["O", 0.4517, 0.3835, 0.7977], ["O", 0.7393, 0.4396, 0.9494], ["O", 0.0632, 0.0069, 0.5846], ["O", 0.9876, 0.5225, 0.8249], ["O", 0.0202, 0.1416, 0.7453], ["Ge", 0.3671, 0.9897, 0.654], ["Ge", 0.0373, 0.4184, 0.6499], ["O", 0.8122, 0.61, 0.8773], ["Ge", 0.1796, 0.5689, 0.4715], ["O", 0.4134, 0.745, 0.5935], ["O", 0.9642, 0.3887, 0.8945], ["O", 0.0295, 0.4023, 0.7524], ["O", 0.7055, 0.6981, 0.803], ["Ge", 0.7836, 0.5343, 0.6343], ["O", 0.2675, 0.7883, 0.9037], ["O", 0.9127, 0.0176, 0.8163], ["O", 0.5605, 0.6338, 0.8687], ["O", 0.0815, 0.5083, 0.4352], ["O", 0.7048, 0.4478, 0.822], ["O", 0.6191, 0.9877, 0.7519], ["O", 0.0439, 0.5376, 0.6841], ["O", 0.5028, 0.4958, 0.4625], ["O", 0.8024, 0.9138, 0.9725], ["O", 0.8566, 0.8685, 0.4212], ["O", 0.3572, 0.3399, 0.5578], ["Ge", 0.6419, 0.3305, 0.93], ["O", 0.183, 0.4094, 0.6279], ["O", 0.7314, 0.9442, 0.6781], ["O", 0.6177, 0.7441, 0.7214], ["O", 0.2863, 0.9803, 0.9581], ["O", 0.6138, 0.5184, 0.7499], ["O", 0.7222, 0.2366, 0.4529], ["O", 0.2437, 0.7033, 0.454], ["O", 0.8691, 0.5648, 0.4658], ["Ge", 0.9344, 0.559, 0.5137], ["O", 0.4666, 0.8929, 0.5283], ["Ge", 0.9231, 0.9832, 0.8684], ["O", 0.9677, 0.1219, 0.8919], ["O", 0.2264, 0.1867, 0.443], ["Ge", 0.6944, 0.5949, 0.843], ["Ge", 0.3407, 0.3533, 0.8351], ["Ge", 0.4155, 0.0665, 0.8496], ["O", 0.7109, 0.8249, 0.5114], ["O", 0.0478, 0.7806, 0.6987], ["O", 0.4321, 0.5697, 0.9416], ["O", 0.5079, 0.2834, 0.5053], ["O", 0.2249, 0.8403, 0.5484], ["O", 0.8393, 0.6685, 0.6552], ["Ge", 0.3686, 0.8729, 0.5676], ["O", 0.011, 0.2855, 0.6767], ["Ge", 0.1069, 0.7832, 0.9056], ["O", 0.4265, 0.5395, 0.6282], ["O", 0.2455, 0.5563, 0.5676], ["O", 0.0725, 0.6325, 0.8918]]}, "definitions": "The barrier for holes is the channel's valence edge less the insulator's, and that for electrons is the insulator's conduction edge less the channel's. By our own rule, the glass's valence edge passes over one filled level for every 20 anions, which in oxides usually puts it 0.2 to 0.7 eV under the highest, and with nitrogen can put it further. Its conduction edge passes over up to as many empty levels that are spread over fewer than ten atoms.", "notes_on_the_results": {"why_null": "Most of this design's stacks have no gap, so charge can cross their interfaces and pin the line-up. The mean barriers are left null, as are those of each stack with no gap."}, "run_times": ["r²SCAN and HSE06 on the channel's crystal in our DFT code (8 atoms): 120 s on 16 vCPUs (Intel Xeon).", "melt, quench and vibrations of the glass with PET-MAD, 6 runs (116 atoms): 1,270 to 2,792 s each on 4 vCPUs (AMD EPYC, Intel Xeon).", "r²SCAN relaxation of the glass in our DFT code, 6 runs (116 atoms): 188 to 1,297 s each on 16 vCPUs (AMD EPYC, Intel Xeon).", "levels of the glass in our DFT code, once with HSE06 and twice with dielectric-dependent PBE0, 6 runs (116 atoms): 676 to 1,976 s each on 16 vCPUs (AMD EPYC, Intel Xeon).", "melt and quench of the insulator on the channel with PET-MAD, 10 runs (232 atoms): 1,147 to 1,964 s each on 16 vCPUs (AMD EPYC).", "r²SCAN relaxation of the stack in our DFT code, 10 runs (232 atoms): 251 to 409 s each on 16 vCPUs (AMD EPYC, Intel Xeon)."]}